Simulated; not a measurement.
{"formula": "Mg30NiMnO32", "space_group": "P4/mmm", "property": "electric field gradients and quadrupole couplings", "method": {"name": "r²SCAN+U (U = 2.4 eV on Ni and 1.7 eV on Mn)", "program": "our DFT code", "known_error": "In our tests on 74 crystals, none a known magnet or with a U, 83 quadrupole couplings lay typically 10% from the measured ones, but small ones can be far off, and in four salts with nearly degenerate d orbitals Fe's Mössbauer splittings were mostly 1.6 to 3 times too large."}, "notes": ["The gradients are for atoms at rest. Vzz is the tensor's principal value of largest size. A coupling is the size of eQVzz/h, for the isotope's tabulated quadrupole moment Q (Stone, IAEA, INDC(NDS)-0833, 2021). A site's number counts its element's sites in the structure's order.", "The gradient at Ni is less sure than the known error says. In our repeats of gradients over 0.3 × 10²¹ V/m² that passed our other checks, our DFT code's and VASP's sizes differed by over a quarter at 17 of 48 sites of Ni and 12 of 44 of Ir, against 4% of all others.", "The gradients are those of the magnetic state, whose order, uneven filling of the orbitals or slight distortion can give a site a gradient or an asymmetry that the structure's symmetry forbids. Where it makes a site's atoms differ, the largest is given. An NQR line leaves out the hyperfine field of that order, which would split it.", "The remaining notes are on the crystal's structure and ground state.", "In our tests on oxides, the gap in r²SCAN with a U missed measured ones by 0.5 eV on average, and was about as often too wide as too narrow.", "r²SCAN+U can choose the wrong magnetic order, or give one to a crystal that really has none."], "caution": "Some of these results are doubtful; see the notes after them.", "values": {"sites": {"Mg1": {"Vzz_1e21_V_per_m2": 0.129, "asymmetry": 0.0, "isotope": "25Mg", "quadrupole_coupling_size_MHz": 0.619, "highest_NQR_line_MHz": 0.186}, "Mg2": {"Vzz_1e21_V_per_m2": -0.75, "asymmetry": 0.0, "isotope": "25Mg", "quadrupole_coupling_size_MHz": 3.59, "highest_NQR_line_MHz": 1.08}, "Mg3": {"Vzz_1e21_V_per_m2": -0.81, "asymmetry": 0.24, "isotope": "25Mg", "quadrupole_coupling_size_MHz": 3.89, "highest_NQR_line_MHz": 1.15}, "Mg4": {"Vzz_1e21_V_per_m2": 0.135, "asymmetry": 0.19, "isotope": "25Mg", "quadrupole_coupling_size_MHz": 0.65, "highest_NQR_line_MHz": 0.194}, "Mg5": {"Vzz_1e21_V_per_m2": 0.059, "asymmetry": 0.27, "isotope": "25Mg", "quadrupole_coupling_size_MHz": 0.283, "highest_NQR_line_MHz": 0.084}, "Mg6": {"Vzz_1e21_V_per_m2": 0.168, "asymmetry": 0.07, "isotope": "25Mg", "quadrupole_coupling_size_MHz": 0.808, "highest_NQR_line_MHz": 0.242}, "Mg7": {"Vzz_1e21_V_per_m2": 0.028, "asymmetry": 0.27, "isotope": "25Mg", "quadrupole_coupling_size_MHz": 0.134, "highest_NQR_line_MHz": 0.04}, "Mg8": {"Vzz_1e21_V_per_m2": 0.103, "asymmetry": 0.71, "isotope": "25Mg", "quadrupole_coupling_size_MHz": 0.494, "highest_NQR_line_MHz": 0.137}, "Ni": {"Vzz_1e21_V_per_m2": 0.44, "asymmetry": 0.0, "isotope": "61Ni", "quadrupole_coupling_size_MHz": 1.72, "highest_NQR_line_MHz": 0.858}, "Mn": {"Vzz_1e21_V_per_m2": -0.051, "asymmetry": 0.0, "Vzz_axis": "along c (towards a neighbouring O)", "isotope": "55Mn", "quadrupole_coupling_size_MHz": 0.405, "highest_NQR_line_MHz": 0.122}, "O1": {"Vzz_1e21_V_per_m2": 2.36, "asymmetry": 0.0, "isotope": "17O", "quadrupole_coupling_size_MHz": 1.46, "highest_NQR_line_MHz": 0.438}, "O2": {"Vzz_1e21_V_per_m2": 0.39, "asymmetry": 0.0, "isotope": "17O", "quadrupole_coupling_size_MHz": 0.241, "highest_NQR_line_MHz": 0.072}, "O3": {"Vzz_1e21_V_per_m2": 0.179, "asymmetry": 0.05, "isotope": "17O", "quadrupole_coupling_size_MHz": 0.111, "highest_NQR_line_MHz": 0.033}, "O4": {"Vzz_1e21_V_per_m2": -0.053, "asymmetry": 0.94, "isotope": "17O", "quadrupole_coupling_size_MHz": 0.033, "highest_NQR_line_MHz": 0.009}, "O5": {"Vzz_1e21_V_per_m2": 2.4, "asymmetry": 0.09, "isotope": "17O", "quadrupole_coupling_size_MHz": 1.48, "highest_NQR_line_MHz": 0.445}, "O6": {"Vzz_1e21_V_per_m2": 0.17, "asymmetry": 0.38, "isotope": "17O", "quadrupole_coupling_size_MHz": 0.105, "highest_NQR_line_MHz": 0.031}, "O7": {"Vzz_1e21_V_per_m2": 0.43, "asymmetry": 0.12, "isotope": "17O", "quadrupole_coupling_size_MHz": 0.267, "highest_NQR_line_MHz": 0.08}, "O8": {"Vzz_1e21_V_per_m2": 0.061, "asymmetry": 0.95, "isotope": "17O", "quadrupole_coupling_size_MHz": 0.038, "highest_NQR_line_MHz": 0.01}}}, "structure": {"cell": {"a": 8.425, "c": 8.425}, "sites": [["Mg", "1a", 0, 0, 0], ["Mg", "1c", 0.5, 0.5, 0], ["Mg", "2e", 0, 0.5, 0.5], ["Mg", "2f", 0, 0.5, 0], ["Mg", "4j", 0.2498, 0.2498, 0], ["Mg", "4k", 0.2485, 0.2485, 0.5], ["Mg", "8s", 0.2494, 0, 0.2505], ["Mg", "8t", 0.2489, 0.5, 0.2491], ["Ni", "1b", 0, 0, 0.5], ["Mn", "1d", 0.5, 0.5, 0.5], ["O", "2g", 0, 0, 0.2486], ["O", "2h", 0.5, 0.5, 0.2434], ["O", "4i", 0, 0.5, 0.2493], ["O", "4l", 0.2496, 0, 0], ["O", "4m", 0.2503, 0, 0.5], ["O", "4n", 0.2491, 0.5, 0], ["O", "4o", 0.2433, 0.5, 0.5], ["O", "8r", 0.25, 0.25, 0.2504]], "relaxed_in": "r²SCAN+U (U = 2.4 eV on Ni and 1.7 eV on Mn)", "starting_structure": "a calculated one from the Materials Project"}, "ground_state": {"method": "r²SCAN+U", "program": "our DFT code", "energy_above_hull_meV_per_atom": 5, "magnetic_order": "ferrimagnetic", "kind_of_order_is_decided_in_this_method": false}, "notes_on_the_results": {"notes": ["By Löwdin's projections, Mn's d orbitals hold 5.31 electrons, and dxy + dx²−y² − (dxz + dyz)/2 − dz² is 0.00, with z along the axis of Vzz. These counts move charge from anions to cations, so they compare only between sites with like neighbours, and to about 0.03 electron. A positive imbalance makes Vzz more positive, but uneven p orbitals, which aren't counted, often outweigh it.", "Where the asymmetry is near 1, Vzz's sign and axis say little.", "The remaining notes are on the crystal's structure and ground state.", "The lowest calculated mixture of competing phases rests on the fitted energy of Ni, with which that metal's compounds are usually off by 0.1 eV for each of its atoms, and seldom by over 0.3. Alloys and other metal-rich compounds of Ni are left out in r²SCAN+U, and one of them might lower the mixture.", "The magnetic order is undecided, since the lowest states are too close to rank with confidence."]}, "run_times": {"this_property": ["Our DFT code, r²SCAN+U single point with electric field gradients (64 atoms, 150 k-points, spin-polarised): 4.0 min on 16 vCPUs (Intel Xeon).", "Our DFT code, r²SCAN+U single point (64 atoms, 150 k-points, spin-polarised): 4.1 min on 16 vCPUs (Intel Xeon).", "Together these used 2.2 vCPU-hours."]}}